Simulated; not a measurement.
{"formula": "VNi9Ge2", "space_group": "P4/mmm", "property": "relaxed structure and formation energy", "method": {"name": "r²SCAN", "program": "dft", "known_error": "On alloys and other crystals with few anions or none in our tests, it missed measured formation enthalpies by 0.05 eV per atom and volumes by 1.5% on average. Its competing phases and elements may have used any of our builds. Put on one zero, their energies agreed within 0.13 meV per atom in nine of ten, but about one magnetic run in fifty ended in another state."}, "notes": ["A learned potential took the relaxation's first steps, and DFT finished it. No distortion of lower symmetry was looked for, except any that an order of spins or orbitals brings, so the crystal may be unstable against one.", "The hull is built from a list of measured and predicted phases of these elements, in the same method. Most of those were relaxed by a learned potential and then loosely by DFT, which in a few left the potential's cell as it was.", "In our tests the cohesive energies of 22 transition metals missed by 0.4 eV per atom on average, and a compound carries its elements' errors in proportion.", "The states at the Fermi level are averaged over about 0.1 eV.", "A label such as Ni1 counts that element's sites, in the structure's order.", "The formation energy is relative to bcc V, ferromagnetic fcc Ni and diamond Ge.", "Our list of phases has no other structure of this formula, so none was compared."], "structure": {"cell": {"a": 3.528, "c": 10.573}, "sites": [["V", "1a", 0, 0, 0], ["Ni", "1c", 0.5, 0.5, 0], ["Ni", "2e", 0, 0.5, 0.5], ["Ni", "2h", 0.5, 0.5, 0.3319], ["Ni", "4i", 0, 0.5, 0.1625], ["Ge", "2g", 0, 0, 0.3346]], "relaxed_in": "r²SCAN", "before_relaxation": {"source": "a calculated one from the Alexandria database", "space_group": "P4/mmm", "cell": {"a": 3.569, "c": 10.717}, "sites": [["V", "1a", 0, 0, 0], ["Ni", "1c", 0.5, 0.5, 0], ["Ni", "2e", 0, 0.5, 0.5], ["Ni", "2h", 0.5, 0.5, 0.3316], ["Ni", "4i", 0, 0.5, 0.1622], ["Ge", "2g", 0, 0, 0.3351]]}}, "values": {"formation_energy_eV_per_atom": -0.234, "energy_above_hull_meV_per_atom": 3, "cohesive_energy_eV_per_atom": 4.76, "band_gap_eV": 0.0, "states_at_fermi_level_per_eV_per_atom": 0.41, "unenhanced_sommerfeld_coefficient_mJ_per_K2_per_mol_of_atoms": 0.97, "density_g_per_cm3": 9.14, "volume_Å3_per_atom": 10.97, "magnetic_order": "none", "dimensions_of_bonding": 3, "is_polar": false, "nearest_neighbours_Å": {"Ni–Ni": 2.46, "V–Ni": 2.46, "Ni–Ge": 2.48}, "neighbours": {"V": "12 Ni (8 at 2.46 and 4 at 2.49 Å) [cuboctahedron]", "Ni1": "8 Ni at 2.46 Å and 4 V at 2.49 Å [cuboctahedron]", "Ni2": "4 Ge at 2.48 Å and 8 Ni (4 at 2.49 and 4 at 2.50 Å) [cuboctahedron]", "Ni3": "4 Ge at 2.50 Å and 8 Ni (4 at 2.50 and 4 at 2.51 Å) [cuboctahedron]", "Ni4": "2 V at 2.46 Å, 8 Ni (2 at 2.46, 4 at 2.49 and 2 at 2.51 Å) and 2 Ge at 2.53 Å [cuboctahedron]", "Ge": "12 Ni (4 at 2.48, 4 at 2.50 and 4 at 2.53 Å) [cuboctahedron]"}, "shortest_distances_of_other_pairs_Å": {"Ge–Ge": 3.5, "V–V": 3.53, "V–Ge": 3.54}, "lowest_mixture_of_other_formulas": [{"formula": "Ni3Ge", "space_group": "Pm-3m", "share_of_atoms": 0.667, "formation_energy_eV_per_atom": -0.244, "structure_is_from": "the Materials Project"}, {"formula": "VNi3", "space_group": "I4/mmm", "share_of_atoms": 0.333, "formation_energy_eV_per_atom": -0.223, "structure_is_from": "the Materials Project"}], "energy_above_that_mixture_meV_per_atom": 3}, "notes_on_the_results": {"notes": ["The relaxed crystal is itself among the listed phases, one from Alexandria.", "No lower state came from starting with parallel or opposed spins."]}, "run_times": {"relaxation_and_ground_state": ["The learned potential PET-OMat, first guess at the structure, which DFT may not use (12 atoms): 12 s on 4 vCPUs (AMD EPYC).", "r²SCAN single point, 8 runs (12 atoms): from 12 s (324 k-points, light settings) to 25 s (324 k-points, spin-polarised, light settings) on 4 vCPUs (AMD EPYC), summing to 2.4 min.", "r²SCAN single point, 4 runs (24 atoms, spin-polarised, light settings): from 19 s (162 k-points) to 25 s (192 k-points) on 16 vCPUs (AMD EPYC), summing to 88 s.", "r²SCAN relaxation (12 atoms, 288 k-points, 6 steps): 11 s on 16 vCPUs (AMD EPYC).", "r²SCAN single point with band energies (12 atoms, 324 k-points, bands at 164 k-points): 14 s on 16 vCPUs (AMD EPYC).", "Together these used 40 vCPU-minutes."]}}